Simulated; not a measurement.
{"formula": "Ti4C2PSe", "space_group": "P-6m2", "property": "relaxed structure and formation energy", "method": {"name": "r²SCAN", "program": "dft", "known_error": "On compounds other than oxides and halides in our tests, it missed measured formation enthalpies by 0.06 eV per atom and volumes by 1.6% on average. Its competing phases and elements may have used any of our builds. Put on one zero, their energies agreed within 0.13 meV per atom in nine of ten, but about one magnetic run in fifty ended in another state."}, "notes": ["A learned potential took the relaxation's first steps, and DFT finished it. No distortion of lower symmetry was looked for, except any that an order of spins or orbitals brings, so the crystal may be unstable against one.", "The hull is built from a list of measured and predicted phases of these elements, in the same method. Most of those were relaxed by a learned potential and then loosely by DFT, which in a few left the potential's cell as it was.", "In our tests the cohesive energies of 22 transition metals missed by 0.4 eV per atom on average, and a compound carries its elements' errors in proportion.", "The states at the Fermi level are averaged over about 0.1 eV.", "A label such as Ti1 counts that element's sites, in the structure's order.", "Our list of phases has no other structure of this formula, so none was compared."], "structure": {"cell": {"a": 3.227, "c": 11.532}, "sites": [["Ti", "2g", 0, 0, 0.3413], ["Ti", "2h", "1/3", "2/3", 0.1459], ["C", "2i", "2/3", "1/3", 0.2461], ["P", "1a", 0, 0, 0], ["Se", "1d", "1/3", "2/3", 0.5]], "relaxed_in": "r²SCAN", "before_relaxation": {"source": "a calculated one from the Open Quantum Materials Database", "space_group": "P-6m2", "cell": {"a": 3.222, "c": 11.584}, "sites": [["Ti", "2g", 0, 0, 0.341], ["Ti", "2h", "1/3", "2/3", 0.146], ["C", "2i", "2/3", "1/3", 0.2453], ["P", "1a", 0, 0, 0], ["Se", "1d", "1/3", "2/3", 0.5]]}}, "values": {"formation_energy_eV_per_atom": -1.17, "energy_above_hull_meV_per_atom": 14, "cohesive_energy_eV_per_atom": 6.15, "band_gap_eV": 0.0, "states_at_fermi_level_per_eV_per_atom": 0.39, "unenhanced_sommerfeld_coefficient_mJ_per_K2_per_mol_of_atoms": 0.91, "density_g_per_cm3": 5.2, "volume_Å3_per_atom": 13.0, "magnetic_order": "none", "dimensions_of_bonding": 3, "is_polar": false, "nearest_neighbours_Å": {"Ti–C": 2.16, "Ti–P": 2.51, "Ti–Se": 2.61}, "neighbours": {"Ti1": "3 C at 2.16 Å, 3 Se at 2.61 Å and 9 Ti (3 at 2.92 and 6 at 3.23 Å) [TiC₃Se₃ octahedron, angles 76 to 97°]", "Ti2": "3 C at 2.19 Å, 3 P at 2.51 Å and 10 Ti (3 at 2.92, 6 at 3.23 and 1 at 3.36 Å) [TiC₃P₃ octahedron, angles 80 to 95°]", "C": "6 Ti (3 at 2.16 and 3 at 2.19 Å)", "P": "6 Ti at 2.51 Å", "Se": "6 Ti at 2.61 Å"}, "lowest_mixture_of_other_formulas": [{"formula": "Ti2CSe", "space_group": "P6_3/mmc", "share_of_atoms": 0.5, "formation_energy_eV_per_atom": -1.22, "structure_is_by_analogy": true}, {"formula": "TiC", "space_group": "Fm-3m", "share_of_atoms": 0.25, "formation_energy_eV_per_atom": -0.98, "structure_is_from": "the Materials Project"}, {"formula": "TiP", "space_group": "P6_3/mmc", "share_of_atoms": 0.25, "formation_energy_eV_per_atom": -1.314, "structure_is_from": "the Materials Project"}], "energy_above_that_mixture_meV_per_atom": 14}, "notes_on_the_results": {"notes": ["Through its 3 C and 3 Se, Ti1 shares a face with 1 Ti, edges with 9 Ti, and corners with 9 Ti (Ti–C/Se–Ti 138 to 179°). Through its 3 C and 3 P, Ti2 shares a face with 1 Ti, edges with 9 Ti, and corners with 9 Ti (Ti–C/P–Ti 136 to 179°).", "The formation energy is relative to ω-Ti (lower in r²SCAN than its usual form), graphite, black P (measured enthalpies usually start from red P or else from white P, which lies higher) and trigonal Se.", "No lower state came from starting with parallel spins."]}, "run_times": {"relaxation_and_ground_state": ["The learned potential PET-MAD, first guess at the structure, which DFT may not use (8 atoms): 10 s on 4 vCPUs (AMD EPYC).", "r²SCAN single point, 5 runs (8 atoms): from 6 s (363 k-points, spin-polarised, light settings) to 16 s (1,125 k-points) on 4 vCPUs (AMD EPYC), summing to 47 s.", "r²SCAN relaxation (8 atoms, 576 k-points, 6 steps): 24 s on 4 vCPUs (AMD EPYC).", "r²SCAN single point with band energies (8 atoms, 576 k-points, bands at 184 k-points): 22 s on 4 vCPUs (AMD EPYC).", "Together these used 6.9 vCPU-minutes."]}}